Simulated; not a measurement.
{"formula": "Ba2SrBiO6", "space_group": "P2_1/c", "property": "magnetic ground state among collinear orders", "method": {"name": "r²SCAN", "program": "dft", "known_error": "On oxides and halides that come out as metals without a U in our tests, it told rightly whether a magnet has a net moment or is an antiferromagnet in 25 of 44, and gave moments to 32 of 38 that have no magnetic order. Its competing phases and elements may have used any of our builds. Put on one zero, their energies agreed within 0.13 meV per atom in nine of ten, but about one magnetic run in fifty ended in another state."}, "notes": ["The moments are spins alone, and a site's is that within a sphere whose radius is about 0.4 of its atom's shortest bond.", "A label such as O1 counts that element's sites, in the structure's order.", "The values with spin–orbit coupling rest on a further run, with no atom moved and the spins started along c. All the others leave it out.", "r²SCAN can give a metal moments that are too large, or that the real one lacks, and can choose the wrong order."], "caution": "Some of these results are doubtful; see the notes after them.", "structure": {"cell": {"a": 6.223, "b": 6.305, "c": 10.778, "beta": 125.1}, "sites": [["Ba", "4e", 0.2602, 0.0357, 0.7491], ["Sr", "2a", 0, 0, 0], ["Bi", "2d", 0.5, 0, 0.5], ["O", "4e", 0.1857, 0.0297, 0.2703], ["O", "4e", 0.2756, 0.6972, 0.0408], ["O", "4e", 0.356, 0.2351, 0.05]], "relaxed_in": "r²SCAN", "starting_structure": "a calculated one from the Alexandria database"}, "values": {"magnetic_order": "ferromagnetic", "kind_of_order_is_decided_in_this_method": false, "net_moment_μB_per_formula_unit": 1.0, "magnetisation_T": 0.067, "site_moments_μB": {"O1": 0.18, "O2": 0.11, "O3": 0.2}, "spin_polarisation_at_fermi_level_percent": -100, "whole_band_gap_of_the_insulating_spin_eV": 3.12, "with_spin_orbit": {"sizes_of_spin_moments_μB": {"O": 0.16}, "net_spin_moment_μB_per_formula_unit": 1.0}, "without_it_on_the_same_k_points": {"sizes_of_spin_moments_μB": {"O": 0.16}, "net_spin_moment_μB_per_formula_unit": 1.0}, "list_of_orders": [{"order": "parallel spins", "energy_meV_per_magnetic_atom": 0}, {"order": "spins opposed in all of the O1–O3 pairs at 3.37 Å and all at 3.56 Å (0.2 μB on only half of the O)", "energy_meV_per_magnetic_atom": 3.7}, {"order": "spins opposed in all of the O1–O3 pairs at 3.37 Å and none at 3.56 Å", "energy_meV_per_magnetic_atom": 3.8}, {"order": "spins opposed in none of the O1–O3 pairs at 3.37 Å and all at 3.56 Å", "energy_meV_per_magnetic_atom": 4.2}]}, "ground_state": {"method": "r²SCAN", "program": "dft", "energy_above_hull_meV_per_atom": 62}, "notes_on_the_results": {"notes": ["By their coarse meshes of k-points, the list's energies can be several meV off.", "The polarisation is averaged over about 0.1 eV, and is negative since it favours the minority spin.", "The magnetic order is undecided, since the lowest states are too close to rank with confidence. One of them has opposed spins and no net moment, and the values are for another.", "This is the lowest state found from 17 collinear starts. The list's distances and energies, per O, are from rougher runs with fewer k-points, on the structure relaxed from parallel spins. With the full k-points, and relaxed only where that promised a gain, the best other state lies 3.6 meV per O higher. The list leaves out the state without moments, which lies at +16.8.", "It is a half-metal, with its gap in the majority spin. The crystal's carriers and moments are those of holes in its anions' p bands. A functional without exact exchange spreads such holes too far, and so can a hybrid on the same symmetric structure. A real crystal would probably trap them, on single anions or in bonds between two, and not be a magnetic metal."]}}